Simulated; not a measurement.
{"formula": "KErS2", "space_group": "R-3m", "property": "lattice thermal conductivity", "of": {"temperature_K": 600}, "method": {"name": "the phonons' Boltzmann equation with three-phonon, four-phonon and isotope scattering, and wave-like tunnelling between branches, on forces from r²SCAN+rVV10", "program": "Our DFT code, phono3py 4.13 and FourPhonon 1.3, with our own scripts for the force constants", "known_error": "In our test of r²SCAN near 300 K on 44 crystals that are bonded in three dimensions, it lay typically 13% above single crystals' measured values and 50% above polycrystals', and one in ten was off by a factor of 2."}, "notes": ["The conductivity is a mean over directions, for the perfect lattice as it is at 0 K, whether or not that survives to this temperature.", "The force constants were fitted to the forces in 108 randomly displaced supercells, with Born charges found by perturbation theory in our DFT code with r²SCAN.", "The strongest bonds set the cubic forces' share, which says little of a loosely held atom.", "The carriers' medians are weighted by the heat that each mode carries, and that of the free path needn't be the product of the other two. These medians follow whichever modes still carry the heat, so more scattering can raise them.", "Branches are counted from the lowest at each wavevector.", "The phonons' mesh has 3,969 wavevectors, and a listed mode's share of the heat is that of all its equivalent wavevectors together. The modes nearest Γ also stand for the longer waves that the mesh misses, so their shares, and those of the lowest frequencies, depend on the mesh.", "Tunnelling between branches is in the conductivity, and is left out of the shares of the heat and of the medians.", "The 4f levels of Er, which scatter phonons and hold heat in a real crystal, are left out.", "Wavevectors q are in the reciprocal axes of the conventional cell.", "Our tests of these vibrations against measurement had no crystal with a partly filled 4f shell in the core.", "The remaining notes are on the crystal's structure and ground state.", "Er is calculated as trivalent, with its 4f electrons held in the core, so their moment and levels are left out. Its PAW file is pslibrary's, regenerated with an added f projector that was set by agreement with VASP.", "The gap in r²SCAN+rVV10 is usually too narrow, but the 4f levels that are left out, above all Pr's and Tb's, can really lie inside a wide gap, and make the real one narrower still."], "values": {"conductivity_W_per_m_K": 2.5, "conductivity_by_axis_W_per_m_K": {"a": 3.0, "b": 3.0, "c": 1.6}, "isotopically_pure_conductivity_W_per_m_K": 2.6, "conductivity_in_100_nm_grains_W_per_m_K": 2.0, "conductivity_by_axis_within_one_100_nm_grain_W_per_m_K": {"a": 2.5, "b": 2.5, "c": 1.0}, "frequency_below_which_heat_is_carried_in_100_nm_grains_cm-1": {"50%": 72, "90%": 133}, "percent_of_heat_by_the_lowest_three_branches_in_100_nm_grains": 83, "lattice_thermal_diffusivity_mm2_per_s": 1.6, "isochoric_heat_capacity_MJ_per_m3_K": 1.64, "heat_carriers": {"median_free_path_nm": 13, "median_speed_km_per_s": 2.3, "median_lifetime_ps": 5.5, "percent_of_heat_capacity_that_carries_half_the_heat": 2.5}, "frequency_below_which_heat_is_carried_cm-1": {"50%": 63, "90%": 125}, "percent_of_heat_by_frequency_cm-1": {"0 to 20": 10, "20 to 40": 19, "40 to 60": 17, "60 to 80": 19, "80 to 100": 16, "100 to 120": 6, "120 to 140": 5, "140 to 160": 2, "160 to 180": 0, "over 180": 5}, "percent_of_heat_by_branch": {"1": 25, "2": 29, "3": 32, "4": 4, "5": 3, "6": 2, "7 to 12": 5}, "modes_that_carry_the_most_heat": [{"branch": 3, "at": "q = (1/21, 0, 0)", "equivalent_wavevectors": 6, "frequency_cm-1": 23, "speed_km_per_s": 4.9, "lifetime_ps": 30, "percent_of_heat": 3.2}, {"branch": 2, "at": "q = (1/21, 0, 1/3)", "equivalent_wavevectors": 6, "frequency_cm-1": 19, "speed_km_per_s": 2.8, "lifetime_ps": 85, "percent_of_heat": 2.8}, {"branch": 3, "at": "q = (0, 0, 1/3)", "equivalent_wavevectors": 2, "frequency_cm-1": 22, "speed_km_per_s": 4.2, "lifetime_ps": 73, "percent_of_heat": 2.4}, {"branch": 1, "at": "q = (0, 1/21, 1/3)", "equivalent_wavevectors": 6, "frequency_cm-1": 19, "speed_km_per_s": 2.8, "lifetime_ps": 74, "percent_of_heat": 2.4}, {"branch": 1, "at": "q = (1/21, 0, 1/3)", "equivalent_wavevectors": 6, "frequency_cm-1": 16, "speed_km_per_s": 2.3, "lifetime_ps": 74, "percent_of_heat": 1.7}, {"branch": 2, "at": "q = (1/21, 0, 0)", "equivalent_wavevectors": 6, "frequency_cm-1": 14, "speed_km_per_s": 3.0, "lifetime_ps": 40, "percent_of_heat": 1.6}, {"branch": 3, "at": "q = (0, 1/21, 1/3)", "equivalent_wavevectors": 6, "frequency_cm-1": 29, "speed_km_per_s": 4.1, "lifetime_ps": 17, "percent_of_heat": 1.2}, {"branch": 3, "at": "q = (1/21, 1/21, 0)", "equivalent_wavevectors": 6, "frequency_cm-1": 38, "speed_km_per_s": 4.7, "lifetime_ps": 15, "percent_of_heat": 1.1}], "heat_capacity_weighted_anharmonic_linewidth_percent_of_frequency": 3.3, "cubic_forces_at_classical_thermal_displacements_percent_of_harmonic": 28, "four_phonon_percent_of_heat_carrying_phonons_scattering": 13, "tunnelling_percent_of_conductivity": 4}, "structure": {"cell": {"a": 3.978, "c": 21.777}, "sites": [["K", "3a", 0, 0, 0], ["Er", "3b", 0, 0, 0.5], ["S", "6c", 0, 0, 0.2341]], "relaxed_in": "r²SCAN+rVV10", "starting_structure": "a measured one from the Crystallography Open Database"}, "ground_state": {"method": "r²SCAN+rVV10", "program": "our DFT code", "energy_above_hull_meV_per_atom": 0, "magnetic_order_without_4f_moments": "none"}, "notes_on_the_results": {"notes": ["The conductivity would be 17% higher without four-phonon scattering, and 2% lower in the relaxation-time approximation.", "Our own correction for the longest sound waves, which phono3py's mesh samples poorly, gives 7% of the conductivity.", "The grains' walls are taken to scatter every phonon. The conductivity in grains includes 0.11 W/(m K) of tunnelling, which was calculated again with the walls' scattering added to the modes' widths. The values by axis within one grain include tunnelling.", "Tunnelling isn't calculated again for the mean values without four-phonon scattering and with one isotope of each element, but is held at 0.11 W/(m K).", "By the fitted force constants, the lowest optical mode at Γ is 105 cm⁻¹, moving the atoms mostly perpendicular to c, with 77% of its kinetic energy on K and 23% on Er; and the lowest mode of the waves that double the cell, at q = (0, 0, 3/2), is 42 cm⁻¹, moving the atoms mostly perpendicular to c, with 81% of its kinetic energy on Er and 19% on S. A mode can be low because its atoms are heavy, so these shares needn't show which atom is held most loosely.", "A separate calculation of its harmonic spectrum, by frozen waves, found no imaginary mode at its own wavevectors."]}, "run_times": {"this_property": ["Drawing of randomly displaced supercells: 1 s on 4 vCPUs (Intel Xeon).", "Our DFT code, r²SCAN+rVV10 single point, 48 runs: from 8 s (28 atoms, 12 k-points) to 18 s (32 atoms, 24 k-points) on 16 vCPUs, summing to 8.7 min.", "Our DFT code, r²SCAN+rVV10 single point, 64 runs: from 10 s (16 atoms, 2×2×2 k-mesh) to 25 s (28 atoms, 8 k-points) on 4 vCPUs (AMD EPYC), summing to 19 min.", "Our DFT code, r²SCAN DFPT permittivity and Born charges with their ground state (4 atoms, 108 k-points, 256-point k-mesh for the field's response in a reduced basis, 400-point k-mesh for the sum of the electric susceptibility): 85 s on 4 vCPUs (AMD EPYC).", "phono3py and FourPhonon, phonon Boltzmann transport with three-phonon scattering and randomly sampled four-phonon processes, after a fit of force constants to given forces (4 atoms, 3,969 three-phonon q-points): 3.8 min on 16 vCPUs (AMD EPYC).", "Together these used 4.7 vCPU-hours."]}}